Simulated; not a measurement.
{"material": "amorphous In₃₆Zn₃₆Sn₂₈ oxide", "nominal_atomic_percent": {"In": 14.63, "O": 59.35, "Sn": 11.38, "Zn": 14.63}, "how_its_cells_were_made": "The learned potential PET-MAD-S 1.6 cooled 6 melts of about 96 atoms (starting temperature 3100 to 3900 K) at 75 to 240 K/ps, with its pressure corrected to DFT's, to 45% of their starting temperature, and then to 300 K in a few ps. VASP, in r²SCAN+rVV10 without spin, then relaxed each glass's atoms and volume at 0 K. Springs kept the hot anions from pairing. So fast a quench leaves more disorder than a real glass has, and the composition may really crystallise or unmix.", "cell": "Number 2 of 6. One cell's values scatter about the glass's.", "atoms_in_the_cell": {"In": 14, "O": 57, "Sn": 11, "Zn": 14}, "structure": {"method": "A learned potential's quench, last relaxed in r²SCAN+rVV10 by our DFT code.", "cubic_cell_side_angstrom": 10.682, "positions_angstrom": {"In": [[9.3, 2.5, 1.21], [6.84, 8.1, 9.65], [3.31, 8.46, 3.75], [1.27, 0.14, 1.99], [10.33, 7.86, 7.62], [7.1, 2.6, 4.58], [5.85, 10.44, 7.48], [3.87, 5.18, 9.54], [5.22, 6.6, 1.18], [5.03, 2.58, 1.6], [7.15, 4.75, 10.62], [9.59, 9.53, 10.43], [2.02, 5.72, 6.15], [8.84, 3.46, 7.56]], "O": [[4.54, 3.4, 8.63], [8.73, 2.17, 5.86], [5.55, 1.86, 3.45], [8.5, 7.94, 0.26], [8.73, 1.91, 3.18], [3.99, 4.22, 4.82], [2.9, 6.41, 8.09], [5.54, 8.65, 0.75], [6.81, 7.05, 5.36], [9.53, 9.11, 5.77], [0.93, 9.57, 0.17], [10.61, 4.18, 8.33], [5.84, 0.5, 1.11], [2.44, 3.78, 6.79], [10.13, 9.87, 8.43], [7.17, 2.69, 0.51], [0.4, 7.0, 9.53], [5.59, 8.29, 7.81], [5.4, 5.22, 6.7], [1.08, 1.76, 3.47], [3.95, 10.09, 6.63], [3.09, 9.77, 1.96], [1.69, 9.04, 7.44], [3.1, 3.57, 2.35], [0.87, 5.03, 1.42], [9.27, 4.32, 0.21], [1.1, 4.56, 4.5], [3.29, 9.15, 9.54], [5.23, 0.66, 9.26], [2.02, 4.01, 9.9], [5.73, 1.92, 6.23], [7.13, 6.0, 1.66], [10.41, 9.73, 2.87], [1.56, 7.3, 3.26], [7.7, 9.09, 3.14], [8.29, 7.43, 8.1], [8.68, 0.44, 0.73], [5.06, 9.55, 4.09], [3.39, 1.45, 0.48], [7.46, 9.99, 9.11], [0.21, 0.96, 6.27], [7.36, 10.44, 6.14], [9.5, 6.87, 3.54], [3.18, 6.55, 0.45], [8.57, 5.09, 6.23], [0.44, 7.0, 5.93], [5.02, 4.4, 0.6], [3.13, 1.63, 5.36], [1.79, 9.65, 4.69], [5.8, 6.3, 9.71], [2.14, 1.17, 8.23], [6.71, 4.6, 4.1], [0.49, 1.74, 0.78], [7.41, 4.53, 8.58], [3.63, 7.17, 5.59], [8.44, 1.6, 8.52], [4.31, 6.58, 3.07]], "Sn": [[0.26, 5.11, 10.13], [7.14, 6.06, 7.28], [0.16, 8.38, 4.36], [2.39, 3.1, 4.16], [5.2, 5.88, 4.75], [4.43, 3.37, 6.65], [9.11, 0.27, 7.01], [4.22, 10.19, 0.31], [7.13, 0.98, 10.14], [2.05, 0.13, 6.32], [3.61, 8.2, 7.51]], "Zn": [[10.21, 1.85, 4.58], [6.03, 9.75, 2.46], [8.25, 5.74, 4.46], [2.67, 5.61, 2.1], [8.29, 7.48, 2.09], [0.28, 5.68, 3.13], [7.55, 8.83, 5.08], [1.49, 10.24, 9.11], [3.67, 1.87, 9.28], [1.39, 2.98, 8.21], [1.91, 2.99, 0.91], [8.71, 10.65, 2.72], [4.75, 0.64, 4.75], [1.95, 7.88, 10.5]]}}, "density": {"method": "The volume that VASP's r²SCAN+rVV10 gave after the learned potential's quench.", "known_error": "It was 4% from the measured density (root mean square) in 45 oxide glasses and dense films.", "g_per_cm3": 6.46}, "thermal_conductivity": {"method": "Calculated by the harmonic theory of Allen and Feldman, in r²SCAN+rVV10 without spin, by our plane-wave PAW DFT code. That relaxed the cell's atoms again at its volume, to 0.003 eV/Å, and found its force constants by perturbation theory, at 500 eV and Γ. They were interpolated to 4×4×4 wavevectors, with the long-ranged forces of the Born charges. A mode's diffusivity sums its couplings to the others by the heat flux, and we gave that sum's delta function a Gaussian's standard deviation of 1 meV, which is four spacings of the lower half of the modes. The modes have Bose–Einstein statistics, and the structure is frozen at every temperature. Anharmonicity, the long free paths of sound waves, any electrons' heat and a film's interfaces are left out.", "known_error": "It usually reads low, and it failed its check on films. For about 55 bulk oxide glasses at room temperature, it gave a median 0.8 of the measured value, and 0.65 to 1.1 for eight in ten. About a quarter of those were measured as diffusivities, which we multiplied by our own heat capacities. For 19 oxide and nitride films the median was 0.8 too, but that range was 0.5 to 1.6, and it predicted the changes between one laboratory's films no better than assuming none. In–Zn and In–Ga–Zn oxides read 0.45 to 0.75, and no oxide of Hf or Zr could be checked. Other temperatures are nearly unchecked, and the cold values can be much lower still, as Si₃N₄'s was at 100 K.", "at_300_k_w_per_m_k": 0.757, "along_x_y_and_z_at_300_k_w_per_m_k": [0.777, 0.759, 0.736], "by_temperature_w_per_m_k": {"100 K": 0.427, "150 K": 0.558, "200 K": 0.65, "250 K": 0.713, "300 K": 0.757, "400 K": 0.811, "500 K": 0.84, "600 K": 0.858}}, "dielectric_response": {"method": "Perturbation theory in r²SCAN+rVV10 by our DFT code, on a shifted 2×2×2 mesh, with the ions' part from the harmonic modes at Γ. One soft mode can dominate that part in a cell.", "known_error": "These weren't themselves checked against measurements. In 356 oxide cells both constants were a median 2% above those of a method in VASP, whose static constant erred by about 25% against measured oxides. That one was 1.6 to 1.8 times too high for five of nine films with much La or Zr, and only 0.4 to 0.6 of the four highest measured constants, those of Nb₂O₅, SrTa₂O₆, LaLuO₃ and a bismuth borate.", "electronic_dielectric_constant": 4.4, "static_dielectric_constant": 14.6, "mean_born_charges_e": {"In": 3.29, "O": -2.1, "Sn": 4.01, "Zn": 2.13}}, "notes_on_the_results": {"remarks": ["2 of the 6 melts showed Bragg peaks at first, and ended amorphous only when cooled again, faster."]}, "run_times": ["r²SCAN+rVV10 relaxation, perturbation theory with a field and Allen–Feldman sums in our DFT code (96 atoms): 646 s on 16 vCPUs (AMD EPYC)."]}